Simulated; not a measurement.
{"formula": "CsNO2", "space_group": "P3_121", "property": "spin–orbit splittings at the band edges", "method": {"name": "r²SCAN with spin–orbit coupling", "program": "dft", "known_error": "In our tests on 11 semiconductors with no atom heavier than tellurium, r²SCAN's split-off energies were typically 5% under the measured ones (in Carrier and Wei, arXiv:cond-mat/0403409), while its gaps are usually too narrow, and its spin splittings have had only one test against measurement (Sakano et al., arXiv:1205.3005)."}, "notes": ["The bands, and so the gap, were made self-consistent with spin–orbit coupling, with no atom moved.", "Coordinates of k are in the reciprocal axes of the conventional cell.", "The remaining notes are on the crystal's structure and ground state.", "The gap in r²SCAN is typically 20 to 30% too narrow, by our tests."], "structure": {"cell": {"a": 5.934, "c": 7.889}, "sites": [["Cs", "3a", 0.303, 0, "1/3"], ["N", "3b", 0.3166, 0, "5/6"], ["O", "6c", 0.1087, 0.4847, 0.0524]], "relaxed_in": "r²SCAN", "starting_structure": "a calculated one from the Materials Project"}, "values": {"r²SCAN_gap_without_the_coupling_eV": 2.79, "r²SCAN_gap_with_the_coupling_eV": 2.79, "valence_top_at": "near k = (0.01, 0.01, 0.5)", "conduction_bottom_at": "L", "valence_spin_splitting_meV": 1, "valence_spin_splitting_coefficient_α_eV_Å": "under 0.05", "conduction_spin_splitting_meV": 0, "conduction_spin_splitting_coefficient_α_eV_Å": "under 0.05"}, "ground_state": {"method": "r²SCAN", "program": "dft", "energy_above_hull_meV_per_atom": 0, "magnetic_order": "none"}, "notes_on_the_results": {"notes": ["Without the coupling, neither edge is a threefold level that lies clear of the other bands, so no split-off energy is given.", "Spins at the valence edge: the band's two branches lie 1.0 meV apart. The edge lies 0.029 Å⁻¹ from A, where time reversal makes them meet, and under 1 meV higher than the band there. Near A they have no splitting that is linear in k, or one with a coefficient under 0.05 eV Å. The fit gives about 0.017, which is too small to be resolved here.", "Spins at the conduction edge: the band's two branches lie within 1 meV of each other. Near L they have no splitting that is linear in k, or one with a coefficient under 0.05 eV Å. The fit gives about 0.015, which is too small to be resolved here."]}, "run_times": {"this_property": ["r²SCAN+SOC single point with band energies (12 atoms, 36 k-points, with a search for the band edges over many further k-points): 27 s on 16 vCPUs (AMD EPYC)."]}}